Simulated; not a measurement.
{"formula": "Ba4Sb3", "space_group": "I-43d", "property": "electric field gradients and quadrupole couplings", "method": {"name": "r²SCAN+rVV10", "program": "dft", "known_error": "In our tests on 74 crystals, 83 quadrupole couplings of various elements lay typically 10% from the measured ones, and within 25% four times in five, though small ones can be far off."}, "notes": ["The gradients are for atoms at rest. Vzz is the tensor's principal value of largest size. A coupling is the size of eQVzz/h, for the isotope's tabulated quadrupole moment Q (Stone, IAEA, INDC(NDS)-0833, 2021).", "Spin–orbit coupling is left out, which can move the gradients at and beside Sb. In our tests it moved some heavy elements' by next to nothing, and Bi's in Bi₂Se₃ by over half."], "caution": "Some of these results are doubtful; see the notes after them.", "values": {"sites": {"Ba": {"Vzz_1e21_V_per_m2": -5.68, "asymmetry": 0.0, "isotope": "137Ba", "quadrupole_coupling_size_MHz": 32.4, "highest_NQR_line_MHz": 16.2}, "Sb": {"Vzz_1e21_V_per_m2": 2.17, "asymmetry": 0.0, "Vzz_axis": "along ⟨100⟩", "isotope": "121Sb", "quadrupole_coupling_size_MHz": 28.5, "highest_NQR_line_MHz": 8.55}}}, "structure": {"cell": {"a": 10.444}, "sites": [["Ba", "16c", 0.0736, 0.0736, 0.0736], ["Sb", "12a", 0.375, 0, 0.25]], "relaxed_in": "r²SCAN+rVV10", "starting_structure": "a calculated one, made by putting other elements into a structure from the Materials Project or the Crystallography Open Database and relaxing it with the learned potential PET-OMat"}, "ground_state": {"method": "r²SCAN+rVV10", "program": "dft", "energy_above_hull_meV_per_atom": 31, "magnetic_order": "none"}, "notes_on_the_results": {"notes": ["Among the atoms of Sb, Vzz lies along 3 different directions.", "By Löwdin's projections, Sb's p orbital along the axis of Vzz holds 1.30 electrons, and the two across it 1.29 each on average. These counts move charge from anions to cations, so they compare only between sites with like neighbours, and to about 0.03 electron. In our tests an imbalance of under 0.2 electron followed the gradient poorly.", "At Ba, a coarser mesh of k-points may change the gradient by up to a quarter, or by 0.04 × 10²¹ V/m² where it is small.", "The remaining notes are on the crystal's structure and ground state.", "Spin–orbit coupling takes the ground state's density of states at the Fermi level from 1.10 to 0.75 per eV per atom. So large a change may come from a sharp peak, and is then unreliable."]}, "run_times": {"this_property": ["r²SCAN+rVV10 single point with electric field gradients, 2 runs (14 atoms): 14 s (6×6×6 k-mesh) and 15 s (7×7×7 k-mesh) on 16 vCPUs (AMD EPYC).", "r²SCAN+rVV10 single point (14 atoms, 6×6×6 k-mesh): 24 s on 16 vCPUs (AMD EPYC).", "Together these used 14 vCPU-minutes."]}}